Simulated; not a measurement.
{"formula": "BaAu2BiAs", "space_group": "P2_1/m", "property": "relaxed structure and formation energy", "method": {"name": "r²SCAN+rVV10", "program": "our DFT code"}, "notes": ["The values with spin–orbit coupling rest on a further run, with no atom moved. All the others leave it out. In our tests on six compounds, our DFT code and VASP differed by 0.01 eV per atom on average in the coupling's effect on the formation energy.", "The hull is built from a list of measured and predicted phases of these elements, in the same method. Most of those were relaxed by a learned potential and then loosely by DFT, which in a few left the potential's cell as it was.", "In our tests the cohesive energies of 22 transition metals missed by 0.4 eV per atom on average, and a compound carries its elements' errors in proportion.", "Without spin–orbit coupling, which lowers free atoms of Tl, Pb, Bi and Po, the cohesive energy is too high.", "The states at the Fermi level are averaged over about 0.1 eV.", "A label such as Au1 counts that element's sites, in the structure's order.", "The formation energy is relative to bcc Ba, fcc Au, rhombohedral Bi and grey As.", "Our list of phases has no other structure of this formula, so none was compared."], "structure": {"cell": {"a": 4.871, "b": 4.638, "c": 11.316, "beta": 89.91}, "sites": [["Ba", "2e", 0.2393, 0.25, 0.2748], ["Au", "2e", 0.2705, 0.25, 0.8365], ["Au", "2e", 0.6883, 0.25, 0.4845], ["Bi", "2e", 0.7529, 0.25, -0.0006], ["As", "2e", 0.1946, 0.25, 0.6162]], "relaxed_in": "r²SCAN+rVV10", "before_relaxation": {"source": "a calculated one from the Open Quantum Materials Database", "space_group": "P2_1/m", "cell": {"a": 4.868, "b": 4.772, "c": 11.495, "beta": 90.52}, "sites": [["Ba", "2e", 0.245, 0.25, 0.2761], ["Au", "2e", 0.2548, 0.25, 0.8368], ["Au", "2e", 0.7035, 0.25, 0.4957], ["Bi", "2e", 0.7514, 0.25, 0.0001], ["As", "2e", 0.2042, 0.25, 0.6151]]}}, "values": {"formation_energy_eV_per_atom": -0.611, "energy_above_hull_meV_per_atom": 38, "cohesive_energy_eV_per_atom": 3.7, "band_gap_eV": 0.0, "states_at_fermi_level_per_eV_per_atom": 0.25, "unenhanced_sommerfeld_coefficient_mJ_per_K2_per_mol_of_atoms": 0.6, "density_g_per_cm3": 10.59, "volume_Å3_per_atom": 25.56, "magnetic_order": "none", "formation_energy_with_spin_orbit_eV_per_atom": -0.598, "band_gap_with_spin_orbit_eV": 0.0, "states_at_fermi_level_with_spin_orbit_per_eV_per_atom": 0.27, "dimensions_of_bonding": 3, "is_polar": false, "nearest_neighbours_Å": {"Au–As": 2.52, "Au–Bi": 2.97, "Ba–Au": 3.23}, "neighbours": {"Ba": "8 Au at 3.23 to 3.62 Å, 2 As at 3.37 Å and 4 Bi (2 at 3.87, 1 at 3.92 and 1 at 3.99 Å) [3 more As at 3.81 to 3.87 Å]", "Au1": "1 As at 2.52 Å, 4 Bi (2 at 2.97, 1 at 2.99 and 1 at 3.12 Å) and 4 Ba (2 at 3.56 and 2 at 3.62 Å)", "Au2": "4 As (2 at 2.65, 1 at 2.83 and 1 at 2.88 Å), 2 Au at 2.98 Å and 4 Ba (1 at 3.23, 1 at 3.58 and 2 at 3.60 Å)", "Bi": "4 Au (2 at 2.97, 1 at 2.99 and 1 at 3.12 Å), 4 Bi (2 at 3.34 and 2 at 3.38 Å) and 4 Ba (2 at 3.87, 1 at 3.92 and 1 at 3.99 Å) [distorted cuboctahedron]", "As": "5 Au at 2.52 to 2.88 Å and 2 Ba at 3.37 Å"}, "lowest_mixture_of_other_formulas": [{"formula": "BaAuAs", "space_group": "P6_3/mmc", "share_of_atoms": 0.6, "formation_energy_eV_per_atom": -1.08, "structure_is_from": "the Materials Project"}, {"formula": "AuBi", "space_group": "P6_3/mmc", "share_of_atoms": 0.4, "formation_energy_eV_per_atom": -0.004, "structure_is_from": "Alexandria"}], "energy_above_that_mixture_meV_per_atom": 38}, "notes_on_the_results": {"notes": ["DFT reaches this structure both by itself and after a learned potential has taken the relaxation's first steps. No distortion of lower symmetry was looked for, except any that an order of spins or orbitals brings, so the crystal may be unstable against one.", "Through its 1 As, Au1 shares corners with 4 Au (Au–As–Au 113 to 130°). Through its 4 As, Au2 shares edges with 4 Au, and corners with 8 Au (Au–As–Au 113 to 130°). That count leaves out Ba and Bi.", "No lower state came from starting with parallel spins.", "Its electrons could fill whole bands, but these overlap the next by at least 1.53 eV."], "on_the_method": {"known_error": "On compounds with a large volume per atom in our tests, it missed measured formation enthalpies by 0.06 eV per atom and volumes by 1.7% on average. Its competing phases and elements may have used any of our builds. Put on one zero, their energies agreed within 0.13 meV per atom in nine of ten, but about one magnetic run in fifty ended in another state."}}, "run_times": {"relaxation_and_ground_state": ["The learned potential PET-MAD, first guess at the structure, which DFT may not use (10 atoms): 14 s on 4 vCPUs (AMD EPYC).", "Our DFT code, r²SCAN+rVV10 single point, 3 runs (10 atoms): from 13 s to 18 s (both of those: 32 k-points, spin-polarised) on 4 vCPUs (AMD EPYC), summing to 46 s.", "Our DFT code, r²SCAN+rVV10 single point, 3 runs (10 atoms): from 10 s (128 k-points, spin-polarised, light settings) to 11 s (336 k-points) on 16 vCPUs (AMD EPYC), summing to 32 s.", "Our DFT code, r²SCAN+rVV10 relaxation, 3 runs (10 atoms): from 13 s (60 k-points, 6 steps) to 35 s (336 k-points, 6 steps) on 16 vCPUs (AMD EPYC), summing to 72 s.", "Our DFT code, r²SCAN+rVV10 single point with band energies (10 atoms, 192 k-points, bands at 248 k-points): 14 s on 16 vCPUs (AMD EPYC).", "Our DFT code, r²SCAN+rVV10 single point with density of states (10 atoms, 96 k-points, 768-point k-mesh for the density of states): 23 s on 16 vCPUs (AMD EPYC).", "Our DFT code, r²SCAN+rVV10+SOC single point with density of states (10 atoms, 96 k-points, 768-point k-mesh for the density of states): 58 s on 16 vCPUs (AMD EPYC).", "Together these used 57 vCPU-minutes."]}}